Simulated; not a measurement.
{"formula": "Ba2IrCuGa6", "space_group": "R-3m", "property": "plasma frequency and Fermi velocity", "method": {"name": "r²SCAN", "program": "The DFT code and BoltzTraP2 26.3.1", "known_error": "In our tests on 28 metals, its plasma frequencies missed the measured ones by 13% in the median and were mostly too high, most of all in the magnets Fe and FeSn, at 1.7 and 2.6 times the measured."}, "notes": ["BoltzTraP2 interpolated the bands from 5880 irreducible k-points. The sums over the Fermi surface are at 300 K, without spin–orbit coupling. The plasma frequency is Drude's, unscreened. All electrons are taken to have one mean free path λ, which isn't calculated. Correlations that make electrons heavier are left out."], "values": {"plasma_frequency_eV": 2.92, "rms_fermi_velocity_1e5_m_per_s": 4.07, "resistivity_times_mean_free_path_1e-16_ohm_m2": 25.2, "lowest_plasma_frequency_eV": 2.79, "highest_plasma_frequency_eV": 3.16, "resistivity_times_mean_free_path_along_best_axis_1e-16_ohm_m2": 22.6, "resistivity_times_mean_free_path_along_worst_axis_1e-16_ohm_m2": 26.7}, "structure": {"cell": {"a": 6.583, "c": 17.648}, "sites": [["Ba", "6c", 0, 0, 0.2059], ["Ir", "3a", 0, 0, 0], ["Cu", "3b", 0, 0, 0.5], ["Ga", "18h", 0.1329, 0.8671, 0.614]], "relaxed_in": "r²SCAN", "starting_structure": "a calculated one from the Alexandria database"}, "ground_state": {"method": "r²SCAN", "program": "dft", "energy_above_hull_meV_per_atom": 64, "magnetic_order": "none"}, "notes_on_the_results": {"notes": ["The plasma frequency is 2.79 eV in the ab plane and 3.16 along c, with a root mean square of 2.92. On their own k-mesh, these sums have 0.43 states per eV and atom at the Fermi level.", "The resistivity times λ is 26.7 × 10⁻¹⁶ Ω m² in the ab plane and 22.6 along c, with a harmonic mean of 25.2.", "The remaining notes are on the crystal's structure and ground state.", "The crystal's relaxation began in space group C2/m with 10 atoms in the primitive cell, and ended within 0.03 Å of the higher symmetry of space group R-3m."]}, "run_times": {"this_property": ["r²SCAN single point with band energies, 13 runs (10 atoms, 192 k-points): from 12 s (bands at 95 k-points) to 42 s (bands at 1,470 k-points) on 16 vCPUs (AMD EPYC), summing to 6.3 min.", "BoltzTraP2, band interpolation and Boltzmann transport, 4 runs (10 atoms): from 3 s (5 bands, 95 irreducible k-points) to 19 s (6 bands, 2,001 irreducible k-points) on 4 vCPUs (AMD EPYC), summing to 31 s.", "BoltzTraP2, band interpolation and Boltzmann transport (10 atoms, 6 bands, 5,880 irreducible k-points): 82 s on 32 vCPUs (AMD EPYC).", "Together these used 2.5 vCPU-hours."]}}